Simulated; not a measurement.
{"material": "amorphous In₆₆Sn₃₄ oxide", "nominal_atomic_percent": {"In": 24.72, "O": 62.55, "Sn": 12.73}, "how_its_cells_were_made": "The learned potential PET-MAD-S 1.6 cooled 6 melts of about 98 atoms (starting temperature 3600 to 4200 K) at 80 to 92 K/ps, with its pressure corrected to DFT's, to 45% of their starting temperature, and then to 300 K in a few ps. VASP, in r²SCAN+rVV10 without spin, then relaxed each glass's atoms and volume at 0 K. Springs kept the hot anions from pairing. So fast a quench leaves more disorder than a real glass has, and the composition may really crystallise or unmix.", "cell": "Number 1 of 6. One cell's values scatter about the glass's.", "atoms_in_the_cell": {"In": 24, "O": 62, "Sn": 13}, "structure": {"method": "A learned potential's quench, last relaxed in r²SCAN+rVV10 by our DFT code.", "cubic_cell_side_angstrom": 10.967, "positions_angstrom": {"In": [[8.44, 7.52, 6.5], [9.44, 4.08, 7.1], [0.89, 3.9, 4.41], [5.27, 8.23, 5.75], [10.35, 7.79, 9.13], [3.51, 1.43, 9.92], [7.48, 5.7, 9.72], [2.46, 2.46, 1.82], [1.71, 4.25, 9.78], [3.69, 5.47, 3.67], [4.68, 4.72, 0.48], [6.52, 7.29, 2.22], [0.56, 10.35, 10.49], [10.25, 9.16, 2.31], [4.13, 6.62, 8.69], [0.71, 1.65, 7.53], [5.94, 10.21, 8.07], [2.67, 0.87, 4.81], [1.38, 6.29, 6.73], [5.01, 10.8, 2.41], [3.29, 3.5, 6.71], [9.38, 6.16, 1.08], [8.18, 4.26, 3.85], [7.77, 9.45, 0.18]], "O": [[9.41, 0.07, 3.85], [8.18, 1.93, 9.74], [2.61, 7.12, 2.52], [5.49, 5.76, 9.9], [6.85, 2.92, 2.72], [8.77, 4.48, 10.94], [2.17, 4.31, 2.74], [9.9, 8.97, 10.93], [7.02, 9.15, 6.4], [9.23, 8.5, 4.75], [7.8, 10.03, 9.17], [10.56, 7.56, 6.94], [7.58, 4.19, 8.11], [5.14, 3.65, 7.72], [8.14, 5.93, 2.72], [2.86, 5.81, 10.82], [10.75, 3.83, 8.8], [7.26, 3.13, 5.42], [1.42, 10.84, 6.42], [9.46, 10.22, 6.77], [8.01, 5.59, 5.75], [5.19, 5.66, 2.2], [6.34, 8.42, 3.95], [6.36, 0.32, 4.04], [8.57, 6.93, 8.52], [5.54, 6.52, 7.04], [1.62, 2.49, 5.82], [0.75, 3.04, 0.36], [5.32, 0.91, 9.26], [7.07, 1.05, 7.38], [5.03, 4.28, 4.88], [3.88, 7.29, 4.68], [0.09, 10.96, 1.47], [3.37, 3.16, 0.09], [8.17, 9.17, 2.25], [4.91, 8.68, 9.4], [3.5, 10.17, 3.83], [6.64, 0.24, 0.99], [0.13, 6.27, 10.47], [1.96, 8.77, 0.33], [6.12, 3.24, 10.69], [7.63, 7.24, 0.33], [2.45, 5.08, 5.37], [1.27, 1.66, 3.32], [1.76, 8.32, 5.86], [0.49, 9.46, 8.59], [2.37, 7.57, 8.3], [2.63, 5.06, 8.06], [9.71, 2.01, 7.0], [2.68, 10.53, 9.41], [4.18, 1.81, 3.03], [10.82, 4.97, 5.92], [10.88, 7.14, 2.1], [3.56, 0.27, 0.8], [2.35, 2.42, 8.53], [4.3, 1.76, 5.79], [10.01, 3.26, 3.57], [4.22, 9.7, 6.89], [9.19, 1.99, 1.17], [5.12, 8.91, 1.37], [0.7, 9.43, 3.84], [10.59, 0.99, 9.39]], "Sn": [[7.21, 2.11, 0.92], [10.32, 1.41, 2.74], [9.95, 2.84, 10.39], [10.87, 9.32, 5.75], [3.82, 9.4, 10.88], [5.69, 2.27, 4.39], [7.77, 9.85, 4.25], [6.46, 2.48, 8.71], [8.86, 0.51, 8.15], [2.49, 8.49, 3.94], [2.37, 9.45, 7.68], [6.3, 4.74, 6.43], [1.53, 6.89, 0.87]]}}, "density": {"method": "The volume that VASP's r²SCAN+rVV10 gave after the learned potential's quench.", "known_error": "It was 4% from the measured density (root mean square) in 45 oxide glasses and dense films.", "g_per_cm3": 6.66}, "thermal_conductivity": {"method": "Calculated by the harmonic theory of Allen and Feldman, in r²SCAN+rVV10 without spin, by our plane-wave PAW DFT code. That relaxed the cell's atoms again at its volume, to 0.003 eV/Å, and found its force constants by perturbation theory, at 500 eV and Γ. They were interpolated to 4×4×4 wavevectors, with the long-ranged forces of the Born charges. A mode's diffusivity sums its couplings to the others by the heat flux, and we gave that sum's delta function a Gaussian's standard deviation of 1 meV, which is four spacings of the lower half of the modes. The modes have Bose–Einstein statistics, and the structure is frozen at every temperature. Anharmonicity, the long free paths of sound waves, any electrons' heat and a film's interfaces are left out.", "known_error": "It usually reads low, and it failed its check on films. For about 55 bulk oxide glasses at room temperature, it gave a median 0.8 of the measured value, and 0.65 to 1.1 for eight in ten. About a quarter of those were measured as diffusivities, which we multiplied by our own heat capacities. For 19 oxide and nitride films the median was 0.8 too, but that range was 0.5 to 1.6, and it predicted the changes between one laboratory's films no better than assuming none. In–Zn and In–Ga–Zn oxides read 0.45 to 0.75, and no oxide of Hf or Zr could be checked. Other temperatures are nearly unchecked, and the cold values can be much lower still, as Si₃N₄'s was at 100 K.", "cautions": ["Some of these results are doubtful; see the notes after them."], "at_300_k_w_per_m_k": 0.782, "along_x_y_and_z_at_300_k_w_per_m_k": [0.827, 0.763, 0.755], "by_temperature_w_per_m_k": {"100 K": 0.445, "150 K": 0.58, "200 K": 0.673, "250 K": 0.737, "300 K": 0.782, "400 K": 0.836, "500 K": 0.865, "600 K": 0.883}, "notes_on_the_results": {"cautions": ["In this cell, the Bragg reflections are near or over our limit for a glass, so there may be some crystalline order."]}}, "dielectric_response": {"method": "Perturbation theory in r²SCAN+rVV10 by our DFT code, on a shifted 2×2×2 mesh, with the ions' part from the harmonic modes at Γ. One soft mode can dominate that part in a cell.", "known_error": "These weren't themselves checked against measurements. In 356 oxide cells both constants were a median 2% above those of a method in VASP, whose static constant erred by about 25% against measured oxides. That one was 1.6 to 1.8 times too high for five of nine films with much La or Zr, and only 0.4 to 0.6 of the four highest measured constants, those of Nb₂O₅, SrTa₂O₆, LaLuO₃ and a bismuth borate.", "electronic_dielectric_constant": 4.36, "static_dielectric_constant": 14.8, "mean_born_charges_e": {"In": 3.29, "O": -2.11, "Sn": 3.98}}, "run_times": ["r²SCAN+rVV10 relaxation, perturbation theory with a field and Allen–Feldman sums in our DFT code (99 atoms): 755 s on 16 vCPUs (AMD EPYC)."]}